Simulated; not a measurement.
{"formula": "Sm3Si2O8Cl", "space_group": "Pnma", "property": "electric field gradients and quadrupole couplings", "method": {"name": "r²SCAN", "program": "our DFT code", "known_error": "In our tests on 74 crystals, 83 quadrupole couplings of various elements lay typically 10% from the measured ones, and within 25% four times in five, though small ones can be far off."}, "notes": ["The gradients are for atoms at rest. Vzz is the tensor's principal value of largest size. A coupling is the size of eQVzz/h, for the isotope's tabulated quadrupole moment Q (Stone, IAEA, INDC(NDS)-0833, 2021). A site's number counts its element's sites in the structure's order.", "Any hyperfine field from the 4f moments of Sm is left out.", "The remaining notes are on the crystal's structure and ground state.", "Sm is calculated as trivalent, with its 4f electrons held in the core, so their moment and levels are left out. Its PAW file is pslibrary's, regenerated with an added f projector that was set by agreement with VASP.", "Sm's empty 4f level may really lie below the conduction band, and narrow the gap.", "The gap in r²SCAN is usually too narrow, unless a real 4f level lies inside it."], "caution": "Some of these results are doubtful; see the notes after them.", "values": {"sites": {"Sm1": {"Vzz_1e21_V_per_m2": null}, "Sm2": {"Vzz_1e21_V_per_m2": null}, "Si": {"Vzz_1e21_V_per_m2": 2.5, "asymmetry": 0.87}, "O1": {"Vzz_1e21_V_per_m2": 5.05, "asymmetry": 0.32, "isotope": "17O", "quadrupole_coupling_size_MHz": 3.13, "highest_NQR_line_MHz": 0.92}, "O2": {"Vzz_1e21_V_per_m2": 3.21, "asymmetry": 0.31, "isotope": "17O", "quadrupole_coupling_size_MHz": 1.99, "highest_NQR_line_MHz": 0.586}, "O3": {"Vzz_1e21_V_per_m2": 4.08, "asymmetry": 0.69, "isotope": "17O", "quadrupole_coupling_size_MHz": 2.52, "highest_NQR_line_MHz": 0.703}, "O4": {"Vzz_1e21_V_per_m2": 4.38, "asymmetry": 0.57, "isotope": "17O", "quadrupole_coupling_size_MHz": 2.71, "highest_NQR_line_MHz": 0.77}, "Cl": {"Vzz_1e21_V_per_m2": -5.45, "asymmetry": 0.77, "Vzz_axis": "at 89° to its shortest bond (to Sm)", "isotope": "35Cl", "quadrupole_coupling_size_MHz": 10.8, "highest_NQR_line_MHz": 5.89}}}, "structure": {"cell": {"a": 7.027, "b": 18.021, "c": 6.262}, "sites": [["Sm", "4c", 0.1998, 0.25, 0.117], ["Sm", "8d", 0.0185, 0.5912, 0.3735], ["Si", "8d", 0.0275, 0.5999, 0.8783], ["O", "8d", 0.0141, 0.5309, 0.7145], ["O", "8d", 0.039, 0.6745, 0.7232], ["O", "8d", 0.1591, 0.1184, 0.9712], ["O", "8d", 0.1989, 0.5953, 0.0491], ["Cl", "4c", 0.4484, 0.25, 0.7584]], "relaxed_in": "r²SCAN", "starting_structure": "a measured one from the Crystallography Open Database"}, "ground_state": {"method": "r²SCAN", "program": "our DFT code", "energy_above_hull_meV_per_atom": 0, "magnetic_order_without_4f_moments": "none"}, "notes_on_the_results": {"notes": ["In 10²¹ V/m², Vzz comes out as +25.7 (asymmetry 0.02) at Sm1 and +16.0 (asymmetry 0.84) at Sm2. That isn't given as a value, since the 4f electrons are frozen as a round shell, which leaves out their own gradient.", "By Löwdin's projections, Cl's p orbital along the axis of Vzz holds 1.90 electrons, and the two across it 1.79 each on average. These counts move charge from anions to cations, so they compare only between sites with like neighbours, and to about 0.03 electron. In our tests an imbalance of under 0.2 electron followed the gradient poorly.", "Where the asymmetry is near 1, Vzz's sign and axis say little.", "The remaining notes are on the crystal's structure and ground state.", "Learned potentials relaxed some other structures of this formula and put them higher, and DFT didn't calculate them, so one may still be lower."]}, "run_times": {"this_property": ["Our DFT code, r²SCAN single point with electric field gradients (56 atoms, 50 k-points): 28 s on 16 vCPUs (AMD EPYC).", "Our DFT code, r²SCAN single point (56 atoms, 50 k-points): 53 s on 16 vCPUs (AMD EPYC).", "Together these used 22 vCPU-minutes."]}}